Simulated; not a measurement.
{"formula": "InSb", "space_group": "F-43m", "property": "a dopant's or impurity's charge states, levels and formation energy", "of": {"defect": "Ca on In's site"}, "series": ["Guests on In's site in InSb (F-43m)", "Ca on In's site in different crystals"], "results": {"r²SCAN+rVV10": {"method": {"name": "r²SCAN+rVV10 supercell at one k-point, searched from several starting structures in PBEsol, corrected for its size, and set against HSE06's band edges, with the energies of the states that are stable or nearly so from a larger supercell of 128 atoms at four k-points", "program": "VASP 6.6.1 for the supercells and the alignment of the band edges, and our DFT code for the host's permittivities, gap in HSE06 and competing phases, with our own scripts for the search, the relaxations and the size correction", "known_error": "As it's run here, 23 levels of single acceptors were 0.20 eV from measured ones on average, or 48% of their mean depth, and mostly too deep. It gave no value for 1 more, which may be the harder ones. For impurities of all sorts it missed our pass mark in Ge, since it lacked over a fifth of the levels and it often mistook the change from one guest to another: 29 levels were 24% of the gap off on average, and mostly too high. The tests of the method as it's run here weren't blind: the calculation, and our rules for which values count, were refined after results on those cases had been seen, though nothing was fitted to them. With earlier builds and no larger supercell, a blind test missed our pass mark on 15 acceptors, whose depths were 0.20 eV from measured ones on average (75% of the mean depth), and mostly too large. Formation energies were checked only for 8 interstitial 3d metals in Si, and were 0.43 eV (16%) from measured ones on average, and mostly too low.", "formation_energies": "They are VASP's, all lowered by 0.01 eV, which is our DFT code's difference from it on single points at a charge of −1, each with its own elements. That is because VASP's PAW files here are lighter."}, "values": {"host_band_gap_in_HSE06_eV": 0.36, "stable_charges": [0, -1], "transition_levels": [{"charges": "0/-1", "above_valence_band_eV": 0.08, "below_conduction_band_eV": 0.28, "kind": "probably a shallow acceptor"}], "formation_energy_with_fermi_level_at_valence_band_top_eV": {"0": 1.92, "-1": 2.0}, "formation_energy_with_fermi_level_in_mid_gap_eV": 1.82, "growth_for_these_energies": {"favours_the_defect": "most", "chemical_potentials_from_elements_at_0_K_eV": {"Ca": -2.24, "In": -0.41}, "in_equilibrium_with": ["elemental Sb", "solid Ca₅In₂Sb₆ from the Materials Project"]}, "unpaired_electrons": {"0": 1, "-1": 0}}, "bader_charges": {"method": "Bader's partition of r²SCAN+rVV10's density in our DFT code, on VASP's structures and spins, in units of e. They are usually much smaller than formal charges.", "by_the_cell's_charge": {"0": {"guest": 1.4, "atom_that_it_replaces": 0.53, "nearest_neighbours": [{"element": "Sb", "count": 4, "mean_charge": -0.74, "in_the_perfect_crystal": -0.53}]}, "−1": {"guest": 1.38, "atom_that_it_replaces": 0.53, "nearest_neighbours": [{"element": "In", "count": 3, "mean_charge": 0.39, "in_the_perfect_crystal": 0.53}, {"element": "Sb", "count": 6, "mean_charge": -0.67, "in_the_perfect_crystal": -0.53}]}}}, "second_code": {"method": "Our DFT code repeated the stable states in r²SCAN+rVV10 as single points on VASP's structures and spins, with its own PAW files and its own energies of the elements. It then searched each for a lower electronic state, with the spin free and the atoms held. The structures, the band edges, any change in a larger supercell and any hydrogen-like estimate are taken from the first calculation, so those aren't checked.", "levels_above_valence_band": {"(0/−1)": {"VASP_eV": 0.08, "dft_eV": 0.1, "difference_as_percent_of_the_gap": 3.9}}, "formation_energy_from_the_elements_in_mid_gap": {"VASP_eV": -0.01, "dft_eV": -0.01}, "search_by_charge": {"0": "It found no state more than 0.05 eV lower.", "−1": "It found no state more than 0.05 eV lower."}}}, "HSE06": {"method": {"name": "HSE06 supercell at one k-point, with the atoms relaxed from where r²SCAN+rVV10 left them after a search in PBEsol, and corrected for its size, with r²SCAN+rVV10's changes of energy in a larger supercell of 128 atoms at four k-points", "program": "Our DFT code, after the semilocal runs in VASP 6.6.1, with our own scripts for the search, the relaxations and the size correction", "known_error": "As it's run here, 22 levels of single acceptors were 0.12 eV from measured ones on average, or 29% of their mean depth. It gave no value for 2 more, which may be the harder ones. For impurities of all sorts it missed our pass mark in Ge, since it lacked over a fifth of the levels and it often mistook the change from one guest to another: 30 levels were 24% of the gap off on average, and mostly too high. The tests of the method as it's run here weren't blind: the calculation, and our rules for which values count, were refined after results on those cases had been seen, though nothing was fitted to them."}, "values": {"host_band_gap_eV": 0.36, "stable_charges": [0, -1], "transition_levels": [{"charges": "0/-1", "above_valence_band_eV": 0.26, "below_conduction_band_eV": 0.1, "doubt": "Its hole may be widely spread, which in so small a cell makes it too deep"}]}}, "DD-RSH-CAM": {"method": {"name": "DD-RSH-CAM supercell at one k-point, with the atoms relaxed from where r²SCAN+rVV10 left them after a search in PBEsol, and corrected for its size, with r²SCAN+rVV10's changes of energy in a larger supercell of 128 atoms at four k-points", "program": "Our DFT code, after the semilocal runs in VASP 6.6.1, with our own scripts for the search, the relaxations and the size correction", "known_error": "As it's run here, 20 levels of single acceptors were 0.53 eV from measured ones on average, or 122% of their mean depth, and mostly too deep. We count that as a miss. It gave no value for 4 more, which may be the harder ones. For impurities of all sorts it missed our pass mark in Ge, since it lacked over a fifth of the levels and it often mistook the change from one guest to another: 30 levels were 23% of the gap off on average, and mostly too high. The tests of the method as it's run here weren't blind: the calculation, and our rules for which values count, were refined after results on those cases had been seen, though nothing was fitted to them."}, "values": {"host_band_gap_eV": 0.44, "stable_charges": [0, -1], "further_charges_may_be_stable": true, "transition_levels": [{"charges": "0/-1", "above_valence_band_eV": 0.17, "below_conduction_band_eV": 0.26, "doubt": "Its hole may be widely spread, which in so small a cell makes it too deep"}]}}}, "agreement": "The functionals r²SCAN+rVV10, HSE06 and DD-RSH-CAM agree that this defect can turn negative (an acceptor level), and that it is stable at a charge of 0 and −1. A level counts here however deep it is, and needn't dope the crystal. Further charges may be stable in DD-RSH-CAM. The one level that can be compared is (0/−1): r²SCAN+rVV10, HSE06 and DD-RSH-CAM put it 22%, 72% and 39% of the way up their gaps, and differ by 50% of the gap. These results aren't independent: the hybrids start from r²SCAN+rVV10's structures and spins, or from each other's, and try no other charge, and r²SCAN+rVV10 takes HSE06's band edges.", "formation_energy_from_the_elements_in_mid_gap": {"about": "The guest comes from its element at 0 K, and any atom that it replaces returns to its own, so no compound limits their chemical potentials. The Fermi level is in the middle of HSE06's gap, and each method has its own lowest charge there. The elements have r²SCAN's structures and magnetic orders in each method, but for weak moments and moves worth under 0.05 eV, and any change that r²SCAN found in a larger supercell is added in each. Unless it's noted otherwise, the r²SCAN and rev-vdW-DF2 values are VASP's, shifted by our DFT code's difference from it on single points in r²SCAN. The HSE06 value comes from the same code and supercells as its levels, with no dispersion forces. The rev-vdW-DF2 value comes from single points in VASP on r²SCAN's structures and spins, at each charge within 0.5 eV of the lowest in r²SCAN. HSE06's and rev-vdW-DF2's formation energies haven't been checked against measurements. The charge in mid-gap is −1 in r²SCAN+rVV10, 0 in HSE06, −1 in rev-vdW-DF2.", "r²SCAN+rVV10": {"program": "VASP, shifted towards our DFT code", "charge": -1, "energy_eV": -0.01}, "HSE06": {"program": "our DFT code", "charge": 0, "energy_eV": 0.18, "by_charge_with_fermi_level_at_valence_band_top_eV": {"0": 0.18, "−1": 0.43}}, "rev-vdW-DF2": {"program": "VASP, shifted towards our DFT code", "charge": -1, "energy_eV": -0.43}, "agreement": {"on_the_sign": "they disagree", "spread_eV": 0.61, "spread_as_percent_of_the_mean_size": 295}}, "explaining_quantities": {"about": "These are for the first supercell, and the charges that came out stable, except those whose energy is only an estimate. Each functional relaxes from the last one's structure, and stops once it's predicted to gain under 8 meV more (16 in r²SCAN, after its first step), so distances may be a few hundredths of an Å off its own minimum, or still the last one's. One k-point can split bonds that should be equal, by as much as 6% for a soft centre in a narrow gap, and so a splitting of that size doesn't show a real distortion. A guest's move off its site may be false too. Orbitals are Kohn–Sham ones at the supercell's one k-point, which misses the band edges, and count from that functional's own valence-band top with no correction for the cell's charge, so they aren't transition levels. The nearest atoms needn't all be bonded.", "host_band_edges_on_r²SCAN+rVV10's_structure_with_the_mean_potentials_aligned": {"r²SCAN+rVV10": {"valence_band_top_eV": 0.0, "conduction_band_bottom_eV": 0.11}, "HSE06": {"valence_band_top_eV": -0.2, "conduction_band_bottom_eV": 0.16}}, "host_static_permittivity_in_HSE06_principal_values": [16.0, 16.0, 16.0], "r²SCAN+rVV10": {"moments_and_shares": "within VASP's atomic spheres", "nearest_atoms_of_the_replaced_atom_Å": {"Sb": [2.82, 2.82, 2.82, 2.82]}, "by_charge": {"0": {"nearest_atoms_Å": {"Sb": [2.97, 2.97, 3.05, 3.09]}, "guest_off_its_site_Å": 0.84, "largest_move_of_a_host_atom_Å": 0.54, "the_cell's_moment_μB": 1, "moment_on_the_guest_μB": 0.03, "highest_filled_orbital": {"eV": -0.01, "percent_on_the_guest": 3}, "lowest_empty_orbital": {"eV": 0.19, "percent_on_the_guest": 5}}, "-1": {"nearest_atoms_Å": {"Sb": [3.05, 3.05, 3.07, 3.38, 3.42, 3.43], "In": [3.22, 3.22, 3.25]}, "guest_off_its_site_Å": 2.4, "largest_move_of_a_host_atom_Å": 0.8, "the_cell's_moment_μB": 0, "highest_filled_orbital": {"eV": -0.01, "percent_on_the_guest": 2}, "lowest_empty_orbital": {"eV": 1.2, "percent_on_the_guest": 0}}}}, "HSE06": {"moments_and_shares": "Hirshfeld's and Voronoi's, in our DFT code", "nearest_atoms_of_the_replaced_atom_Å": {"Sb": [2.82, 2.82, 2.82, 2.82]}, "by_charge": {"0": {"nearest_atoms_Å": {"Sb": [2.98, 2.98, 3.05, 3.08]}, "guest_off_its_site_Å": 0.78, "largest_move_of_a_host_atom_Å": 0.52, "the_cell's_moment_μB": 1, "moment_on_the_guest_μB": 0.07, "highest_filled_orbital": {"eV": -0.09, "percent_on_the_guest": 3}, "lowest_empty_orbital": {"eV": 0.33, "percent_on_the_guest": 8}}, "-1": {"nearest_atoms_Å": {"Sb": [3.02, 3.02, 3.05, 3.4, 3.43, 3.44], "In": [3.23, 3.23, 3.25]}, "guest_off_its_site_Å": 2.37, "largest_move_of_a_host_atom_Å": 0.77, "the_cell's_moment_μB": 0, "highest_filled_orbital": {"eV": -0.07, "percent_on_the_guest": 2}, "lowest_empty_orbital": {"eV": 1.54, "percent_on_the_guest": 1}}}}, "DD-RSH-CAM": {"moments_and_shares": "Hirshfeld's and Voronoi's, in our DFT code", "nearest_atoms_of_the_replaced_atom_Å": {"Sb": [2.82, 2.82, 2.82, 2.82]}, "by_charge": {"+1": {"is_settled": false, "nearest_atoms_Å": {"Sb": [3.02, 3.02, 3.15, 3.16]}, "guest_off_its_site_Å": 1.21, "largest_move_of_a_host_atom_Å": 0.68, "the_cell's_moment_μB": 0, "highest_filled_orbital": {"eV": -0.33, "percent_on_the_guest": 3}, "lowest_empty_orbital": {"eV": 0.41, "percent_on_the_guest": 6}}, "0": {"no_atom_moved_in_this_functional": true, "nearest_atoms_Å": {"Sb": [2.97, 2.97, 3.05, 3.09]}, "guest_off_its_site_Å": 0.84, "largest_move_of_a_host_atom_Å": 0.54, "the_cell's_moment_μB": 1, "moment_on_the_guest_μB": 0.07, "highest_filled_orbital": {"eV": -0.05, "percent_on_the_guest": 4}, "lowest_empty_orbital": {"eV": 0.4, "percent_on_the_guest": 7}}, "-1": {"nearest_atoms_Å": {"Sb": [3.01, 3.01, 3.04, 3.38, 3.42, 3.42], "In": [3.23, 3.23, 3.25]}, "guest_off_its_site_Å": 2.37, "largest_move_of_a_host_atom_Å": 0.83, "the_cell's_moment_μB": 0, "highest_filled_orbital": {"eV": -0.06, "percent_on_the_guest": 2}, "lowest_empty_orbital": {"eV": 1.54, "percent_on_the_guest": 1}}}}}, "structure": {"host": {"relaxed_in": "r²SCAN+rVV10", "relaxed_by": "our DFT code", "cell": {"a": 6.521}, "sites": [["In", "4a", 0, 0, 0], ["Sb", "4c", 0.25, 0.25, 0.25]], "starting_structure": "a measured one from the Crystallography Open Database"}, "defect_in_r²SCAN+rVV10": {"supercell_vectors_Å": [[9.781, 0.0, -9.781], [0.0, 9.781, -9.781], [9.781, 9.781, 0.0]], "the_16_nearest_atoms_from_the_guest_by_charge_Å": {"0": [["Sb", -1.9, -1.01, 2.05], ["Sb", 2.06, -1.0, -1.89], ["Sb", -1.41, 2.31, -1.41], ["Sb", 1.5, 2.25, 1.49], ["In", 0.13, -2.46, -3.31], ["In", -3.31, -2.47, 0.12], ["In", 0.04, -2.47, 3.46], ["In", 3.47, -2.47, 0.04], ["Sb", -1.52, -3.96, -1.53], ["In", -3.15, 0.94, -3.15], ["Sb", 1.68, -3.97, 1.67], ["In", 3.26, 0.92, 3.25], ["In", -3.28, 0.98, 3.43], ["In", 3.44, 0.98, -3.29], ["In", -3.09, 4.01, 0.05], ["In", 0.05, 4.01, -3.1]], "-1": [["Sb", -0.25, -0.15, 3.04], ["Sb", 3.04, -0.15, -0.25], ["Sb", -0.06, 3.07, -0.07], ["In", -2.01, -1.92, 1.63], ["In", 1.63, -1.92, -2.01], ["In", -1.91, 1.79, -1.93], ["Sb", -0.23, -3.37, -0.23], ["Sb", -3.41, -0.14, -0.23], ["Sb", -0.22, -0.15, -3.42], ["Sb", 2.5, 2.68, 2.48], ["In", 4.65, -1.85, 1.31], ["In", 1.32, -1.85, 4.65], ["In", -1.92, 1.39, 4.67], ["In", 4.67, 1.39, -1.92], ["In", -1.85, 4.71, 1.36], ["In", 1.37, 4.72, -1.87]]}}}, "notes": {"on all the methods": ["Charges from +1 to −1 were calculated, in a supercell of 54 atoms whose images lie 13.8 Å apart. There, at one mean-value k-point, away from Γ, VASP relaxed 38 defect structures with PBEsol, and then, with r²SCAN+rVV10, the best at each charge that the defect held. A relaxation stops, often at its first step in the second functional, once it is predicted to gain under 4 meV more in the first or 8 meV in the second (16 after its first step), and that gain is counted. One that runs out of steps may have up to 50 meV left. The size correction (after Kumagai and Oba) uses a static permittivity of 16.0, from our DFT code's perturbation theory with HSE06. That permittivity may not be converged. Of the structures in PBEsol, 20 began from random distortions, at charges of +1, 0 and −1. Where PBEsol left other forms near the best there, the lowest few were relaxed in r²SCAN+rVV10 too. Last, five in PBEsol began from the best structure of a nearby charge. That stage, with its finds carried to nearby charges, lowered the first supercell's own state by 0.14 eV at −1. Since the first supercell's size can decide between close structures, one more of them, at a charge of 0, was relaxed in r²SCAN+rVV10 in a larger one too. No clearly lower state came of that.", "At a charge of −1 it has moved so far that it is really an interstitial beside a vacancy.", "Only the nearest neighbours are listed, so longer bonds may be left out.", "Every value leaves out spin–orbit coupling.", "The host was relaxed with its symmetry kept. On a coarser k-mesh that both codes took, VASP's gap with the supercell's PAW files differs from our DFT code's in HSE06 by +0.021 eV (+5.8%), and in DD-RSH-CAM by +0.098 eV (+22.5%). The conduction-band bottom is set by our DFT code's gap, so depths below it from VASP's cells would change by as much against VASP's own.", "DD-RSH-CAM's share of exact exchange comes from the electronic permittivity in HSE06, since r²SCAN nearly closes the gap, and wasn't made self-consistent. Fitted to the screening in the random-phase approximation on r²SCAN's bands, its inverse range is 1.12 Å⁻¹.", "Spin–orbit coupling closes the host's gap in r²SCAN, or nearly does, and may invert its bands, so that gap's change may understate how far the edges move.", "The search can still miss a lower structure. In 91 settled defects of a random sample, twelve further random starting structures at each charge that they held lowered the least energy at some Fermi level by over 0.1 eV in 11, in r²SCAN's first supercell. The median of those falls was 0.4 eV (17% of the gap), and the largest 1.9 eV. Counting unstable charges too, 27 of 424 states fell by over 0.1 eV. This record's values include no such further random structures.", "At a charge of −1, the stage with random starts replaced the search's earlier state, for a gain of under 0.5 eV. That earlier state didn't go on to any larger supercell or hybrid, where it could be the lower. ", "To scale any error here, 0.1 eV is 28% of this crystal's gap in HSE06. The tests and other runs of ours that the methods' notes cite mostly used earlier builds of the programs."], "on r²SCAN+rVV10": ["Aligned by the mean electrostatic potential, HSE06's valence-band top lies 0.20 eV below r²SCAN+rVV10's, and its conduction-band bottom 0.05 eV above r²SCAN+rVV10's, whose gap is 0.11 eV with the supercell's settings. Spin–orbit coupling is left out, and may narrow that gap by up to a few tenths of an eV. Unless it is said below, a deep level stays put while those edges move, so its depth changes by that edge's shift.", "With r²SCAN+rVV10, VASP also relaxed the states that are stable or nearly so in a larger supercell, of 128 atoms whose images lie 18.4 Å apart, and corrected them likewise. That changed their energies by +0.12 eV at +1, +0.04 eV at 0 and +0.16 eV at −1. In that cell they and the perfect crystal were last relaxed with four k-points in place of one, which by itself changed their energies by up to 0.04 eV, except that a state with a trapped or a widely spread carrier kept one, and takes that change from a state without it. The results include those changes, while the structures are the first cell's. Any other charge takes the change of the nearest one that was repeated. Counting from the valence-band top, the first cell alone gave (0/−1) shallow, about 0.016 eV from the valence-band top by a hydrogen-like model. A still larger cell might move the formation energy by up to as much again, either way.", "At a charge of 0 the hole has a wide orbital made of the band's own states, so that hole's energy is counted from the valence-band top, and moves with it from r²SCAN to HSE06.", "At a charge of −1, it has 6 Sb at 3.05 to 3.43 Å and 3 In at 3.23 Å, where In had 4 Sb at 2.82 Å (of which 1 Sb is now 4.43 Å away), and lies 2.4 Å off the site, and one Sb atom has moved 0.8 Å towards the defect's site. At a charge of 0, with one unpaired electron and 48% of the atoms' spin on three Sb, it has 4 Sb at 2.97 to 3.09 Å, where In had 4 Sb at 2.82 Å, and lies 0.8 Å off the site.", "With the Fermi level at the valence-band top, the formation energy is 2.01 eV at a charge of +1. By these runs that charge is never stable, and in a larger cell the defect may not keep it.", "The level (0/−1) is probably shallow, since nearly all of its depth is the correction for the cell's size.", "The chemical potentials rest on energies at 0 K in r²SCAN+rVV10, by our DFT code, of the elements, the host and any competing phases, each relaxed within its symmetry and searched for lower magnetic states in small cells. Those phases were picked from lists of known and predicted crystals by earlier calculations and learned potentials' estimates, so one may have been missed. Unmeasured cells that seem to be only the host with a little of the guest weren't counted."], "on HSE06": ["Our DFT code then relaxed the perfect cell and three of the defect's structures in HSE06, on the same lattice but without dispersion forces. The perfect cell's atoms hardly moved. The valence-band top is the perfect cell's highest level, moved by HSE06's step from its k-point to the true top, and the gap of 0.4 eV is HSE06's by our DFT code. Spin–orbit coupling is left out, and may narrow that gap by up to a few tenths of an eV.", "A carrier is widely spread in the hybrid. In so small a cell such a hole's exchange with itself and the size correction tend to make its level too deep, and it may really be shallow.", "At each structure's end our DFT code searched for a lower electronic state, with the net spin free. The atoms were held in that search, so it can miss a state that is lower only once they have moved. For the states that count it found none more than 0.03 eV lower.", "With r²SCAN+rVV10, VASP also relaxed the states that are stable or nearly so in a larger supercell, of 128 atoms whose images lie 18.4 Å apart, and corrected them likewise. That changed their energies by +0.12 eV at +1, +0.04 eV at 0 and +0.16 eV at −1. In that cell they and the perfect crystal were last relaxed with four k-points in place of one, which by itself changed their energies by up to 0.04 eV, except that a state with a trapped or a widely spread carrier kept one, and takes that change from a state without it. HSE06 wasn't run in that cell, and its energies at those charges are given the same changes. Any other charge takes the change of the nearest one that was repeated.", "As the Fermi level rises through the gap, the defect's charge goes from 0 to −1. (0/−1) lies 0.26 eV above the valence-band top and 0.10 eV below the conduction-band bottom. No positive state was found to be stable in the gap (though the crossing (+1/0) lies only 0.11 eV inside the valence band).", "Counting from the valence-band top, the study from r²SCAN+rVV10's energies, in the same gap, has (0/−1) at 0.08 eV.", "At a charge of −1, it has 6 Sb at 3.02 to 3.44 Å and 3 In at 3.24 Å, where In had 4 Sb at 2.82 Å (of which 1 Sb is now 4.43 Å away), and lies 2.4 Å off the site, and one Sb atom has moved 0.8 Å towards the defect's site. At a charge of 0, with one unpaired electron and 51% of the atoms' spin on three Sb, it has 4 Sb at 2.98 to 3.08 Å, where In had 4 Sb at 2.82 Å, and lies 0.8 Å off the site.", "The defect's own relaxation in HSE06 gained 0.02 eV at +1, 0.02 eV at 0 and 0.02 eV at −1. At a charge of 0 a carrier has a wide orbital, which in so small a cell gains up to 0.07 eV too much by exchange with itself, so it may be bound that much less.", "The level (0/−1) lies so near the conduction-band bottom that the charge −1 may not be stable."], "on DD-RSH-CAM": ["Our DFT code then relaxed the perfect cell and three of the defect's structures in DD-RSH-CAM, on the same lattice but without dispersion forces. The perfect cell's atoms hardly moved. The valence-band top is the perfect cell's highest level, moved by DD-RSH-CAM's step from its k-point to the true top, and the gap of 0.4 eV is DD-RSH-CAM's by our DFT code. Spin–orbit coupling is left out, and may narrow that gap by up to a few tenths of an eV. DD-RSH-CAM's share of exact exchange falls from 100% at short range to 7% at long range, which is the inverse of the crystal's electronic permittivity, and is half way between at 0.4 Å.", "A carrier is widely spread in the hybrid. In so small a cell such a hole's exchange with itself and the size correction tend to make its level too deep, and it may really be shallow. Such an electron's level is less sure.", "A charge of +1 isn't counted, since its last carriers are probably the band's own, which only so small a cell holds near the defect.", "At each structure's end our DFT code searched for a lower electronic state, with the net spin free. The atoms were held in that search, so it can miss a state that is lower only once they have moved. For the states that count it found none more than 0.03 eV lower.", "With r²SCAN+rVV10, VASP also relaxed the states that are stable or nearly so in a larger supercell, of 128 atoms whose images lie 18.4 Å apart, and corrected them likewise. That changed their energies by +0.12 eV at +1, +0.04 eV at 0 and +0.16 eV at −1. In that cell they and the perfect crystal were last relaxed with four k-points in place of one, which by itself changed their energies by up to 0.04 eV, except that a state with a trapped or a widely spread carrier kept one, and takes that change from a state without it. DD-RSH-CAM wasn't run in that cell, and its energies at those charges are given the same changes. Any other charge takes the change of the nearest one that was repeated.", "As the Fermi level rises through the gap, the defect's charge seems to go from +1 to 0, then −1. (+1/0) isn't settled, and came out 0.00 eV above the valence-band top and 0.44 eV below the conduction-band bottom. (0/−1) lies 0.17 eV above the valence-band top and 0.26 eV below the conduction-band bottom.", "Counting from the valence-band top, the study from r²SCAN+rVV10's energies, in HSE06's gap of 0.4 eV, has (0/−1) at 0.08 eV. That puts (0/−1) 0.28 eV below HSE06's conduction-band bottom.", "At a charge of −1, it has 6 Sb at 3.01 to 3.42 Å and 3 In at 3.24 Å, where In had 4 Sb at 2.82 Å (of which 1 Sb is now 4.37 Å away), and lies 2.4 Å off the site, and one Sb atom has moved 0.8 Å towards the defect's site. At a charge of 0, with one unpaired electron and 49% of the atoms' spin on three Sb, it has 4 Sb at 2.97 to 3.09 Å, where In had 4 Sb at 2.82 Å, and lies 0.8 Å off the site. At a charge of +1, it has 4 Sb at 3.02 to 3.16 Å, where In had 4 Sb at 2.82 Å, and lies 1.2 Å off the site.", "The defect's own relaxation in DD-RSH-CAM gained 0.01 eV at +1, 0.00 eV at 0 and 0.01 eV at −1. At a charge of +1 and 0 a carrier has a wide orbital, which in so small a cell gains up to 0.11 eV too much by exchange with itself, so it may be bound that much less.", "The following capture's numbers are only for information, and aren't settled, since a carrier has a wide orbital, which so small a cell confines. At a charge of 0 the defect can capture an electron from the conduction-band bottom, which frees 0.26 eV. The atoms then rearrange, by 18.4 amu^½ Å in mass-weighted distance, and give 0.33 eV to phonons, which is more than that, so it gives off no light. An atom moves by 1.5 Å or more, even to the nearest copy of the final structure. Any error in DD-RSH-CAM's gap passes into these energies. So this capture's relaxation probably includes a step from one well to another, which one pair of parabolas doesn't describe, and no phonon energy, Huang–Rhys factor, barrier or width is given.", "This Ca has no valence electron left to give once the defect's charge is −1, so at +1 the further holes are on the host's atoms."]}, "run_times": ["HSE06 single point, with a search for lower states, in our DFT code (54 atoms): 195 s on 8 vCPUs (AMD EPYC).", "HSE06 relaxation, with a search for lower states, in our DFT code, 4 runs (54 atoms): 96 to 1,293 s each on 8 vCPUs (AMD EPYC, Intel Xeon).", "HSE06 band edges of the host in our DFT code (2 atoms): 6 s on 16 vCPUs (AMD EPYC).", "DD-RSH-CAM single point, with a search for lower states, in our DFT code, 2 runs (54 atoms): 138 to 255 s each on 8 vCPUs (AMD EPYC).", "DD-RSH-CAM relaxation, with a search for lower states, in our DFT code, 4 runs (54 atoms): 141 to 1,085 s each on 8 vCPUs (AMD EPYC, Intel Xeon).", "DD-RSH-CAM band edges of the host in our DFT code (2 atoms): 6 s on 16 vCPUs (AMD EPYC).", "HSE06 single point of a reference in our DFT code, 2 runs (1 atoms): 12 to 15 s each on 8 vCPUs (AMD EPYC).", "r²SCAN+rVV10 single point, with a search for lower states, in our DFT code, 3 runs (54 atoms): 46 to 216 s each on 8 vCPUs (AMD EPYC, Intel Xeon).", "r²SCAN+rVV10 single point of a reference in our DFT code, 2 runs (1 atoms): 3 to 8 s each on 8 vCPUs (AMD EPYC, Intel Xeon)."]}